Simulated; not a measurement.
{"formula": "CuZn2Ta2O8", "space_group": "C2/c", "property": "electric field gradients and quadrupole couplings", "method": {"name": "r²SCAN+U (U = 3 eV on Cu)", "program": "dft", "known_error": "In our tests on 74 crystals, none a known magnet or with a U, 83 quadrupole couplings lay typically 10% from the measured ones, but small ones can be far off, and in four salts with nearly degenerate d orbitals Fe's Mössbauer splittings were mostly 1.6 to 3 times too large."}, "notes": ["The gradients are for atoms at rest. Vzz is the tensor's principal value of largest size. A coupling is the size of eQVzz/h, for the isotope's tabulated quadrupole moment Q (Stone, IAEA, INDC(NDS)-0833, 2021). A site's number counts its element's sites in the structure's order.", "Spin–orbit coupling is left out, which can move the gradients at and beside Ta. In our tests it moved some heavy elements' by next to nothing, and Bi's in Bi₂Se₃ by over half.", "The gradients are those of the magnetic state, whose order, uneven filling of the orbitals or slight distortion can give a site a gradient or an asymmetry that the structure's symmetry forbids. Where it makes a site's atoms differ, the largest is given. An NQR line leaves out the hyperfine field of that order, which would split it.", "The remaining notes are on the crystal's structure and ground state.", "In our tests on ten oxides and oxychlorides of divalent Cu, the gap in r²SCAN with a U missed measured ones by 0.4 eV on average, and was from 1.0 too narrow to 0.4 too wide.", "r²SCAN+U can choose the wrong magnetic order, or give one to a crystal that really has none."], "caution": "Some of these results are doubtful; see the notes after them.", "structure": {"cell": {"a": 19.033, "b": 5.93, "c": 5.162, "beta": 91.86}, "sites": [["Cu", "4e", 0, 0.1437, 0.25], ["Zn", "8f", 0.2207, 0.1533, 0.2392], ["Ta", "8f", 0.1149, 0.3403, 0.73], ["O", "8f", 0.0574, 0.1319, 0.5636], ["O", "8f", 0.0708, 0.3863, 0.0617], ["O", "8f", 0.181, 0.3992, 0.4374], ["O", "8f", 0.1922, 0.1443, 0.8645]], "relaxed_in": "r²SCAN+U (U = 3 eV on Cu)", "starting_structure": "a calculated one from the Materials Project"}, "values": {"sites": {"Cu": {"Vzz_1e21_V_per_m2": 22.6, "asymmetry": 0.02, "Vzz_axis": "towards a neighbouring O", "isotope": "63Cu", "quadrupole_coupling_size_MHz": 120, "highest_NQR_line_MHz": 60.2}, "Zn": {"Vzz_1e21_V_per_m2": 6.53, "asymmetry": 0.35, "isotope": "67Zn", "quadrupole_coupling_size_MHz": 19.3, "highest_NQR_line_MHz": 5.65}, "Ta": {"Vzz_1e21_V_per_m2": 12.3, "asymmetry": 0.55, "isotope": "181Ta", "quadrupole_coupling_size_MHz": 947, "highest_NQR_line_MHz": 196}, "O1": {"Vzz_1e21_V_per_m2": 3.47, "asymmetry": 0.61, "isotope": "17O", "quadrupole_coupling_size_MHz": 2.15, "highest_NQR_line_MHz": 0.606}, "O2": {"Vzz_1e21_V_per_m2": 2.55, "asymmetry": 0.75, "isotope": "17O", "quadrupole_coupling_size_MHz": 1.58, "highest_NQR_line_MHz": 0.435}, "O3": {"Vzz_1e21_V_per_m2": 3.14, "asymmetry": 0.85, "isotope": "17O", "quadrupole_coupling_size_MHz": 1.94, "highest_NQR_line_MHz": 0.526}, "O4": {"Vzz_1e21_V_per_m2": -2.34, "asymmetry": 0.55, "isotope": "17O", "quadrupole_coupling_size_MHz": 1.45, "highest_NQR_line_MHz": 0.413}}}, "ground_state": {"method": "r²SCAN+U", "program": "dft", "energy_above_hull_meV_per_atom": 33, "magnetic_order": "ferromagnetic", "kind_of_order_is_decided_in_this_method": false}, "notes_on_the_results": {"notes": ["By Löwdin's projections, Cu's d orbitals hold 9.20 electrons, and dxy + dx²−y² − (dxz + dyz)/2 − dz² is +0.74, with z along the axis of Vzz. These counts move charge from anions to cations, so they compare only between sites with like neighbours, and to about 0.03 electron. A positive imbalance makes Vzz more positive, but uneven p orbitals, which aren't counted, often outweigh it.", "Where the asymmetry is near 1, Vzz's sign and axis say little.", "The remaining notes are on the crystal's structure and ground state.", "The magnetic order is undecided, since the lowest states are too close to rank with confidence.", "The gap depends on the order: in r²SCAN+U and on the same k-points, another state, with opposed spins and no net moment, has a gap that is 0.06 eV wider.", "The electrons with a U may settle in several states, and this is the lowest that a search found in this cell."]}, "run_times": {"this_property": ["r²SCAN+U single point with electric field gradients (26 atoms, 128 k-points, spin-polarised): 33 s on 16 vCPUs (AMD EPYC).", "r²SCAN+U single point (26 atoms, 128 k-points, spin-polarised): 42 s on 16 vCPUs (AMD EPYC).", "Together these used 20 vCPU-minutes."]}}